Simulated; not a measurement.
{"series": "CH* + O* → OH* + C*, on the clean faces of conductors", "what_changes": "the face", "about": "These values are gathered from the members' own records, and the series may have further members that aren't given here. A pair of members is compared in the methods that have both. The methods disagree on it if two put it in opposite orders, each by more than any stated margin, and it's otherwise too close to tell if one is within that margin. Signs are counted likewise. A percentage is null where the mean size is within the margin. Agreement between methods doesn't show that they're right.", "quantities": [{"quantity": "the reaction's energy, in eV", "methods_and_checks": ["Plane-wave PAW DFT. rev-vdW-DF2 made the structures and vibrations, from starts that learned potentials proposed, and r²SCAN+rVV10, optB88-vdW and RPBE are single points on those structures. optB88-vdW is close kin to rev-vdW-DF2, so their agreement shows little, and RPBE has no dispersion, so it binds large fragments too weakly. A star marks what is adsorbed. Each fragment is alone in its cell on a clean face, where a film that grows is crowded and rough. Energies are electronic, with no zero-point energy unless they say so. Against 9 binding energies of H, O and small molecules on Ru, Rh and Ir, derived from measurements, the mean absolute error was 0.33 eV (29% of the mean size) in rev-vdW-DF2, 0.49 (43%) in r²SCAN+rVV10, 0.33 (29%) in optB88-vdW and 0.29 (25%) in RPBE. In rev-vdW-DF2, all of them were too strong. RPBE's error is mostly that of NH₃ and two alkanes, which it binds too weakly or not at all. In rev-vdW-DF2, 7 differences between them of over 0.2 eV (0.61 on average) were 25% off, and 100% had the right sign. So rev-vdW-DF2 missed our pass mark (0.2 eV and 25%, with differences under 50% off and 85% right in sign). Trends between faces are barely tested. No measured case had a halogen, a precursor or a large ligand, or was on Mo or a compound."], "members": [{"member": "Co(0001)", "rev-vdW-DF2": 0.59, "r²SCAN+rVV10": 0.52, "optB88-vdW": 0.62, "RPBE": 0.68}, {"member": "Cu(111)", "rev-vdW-DF2": 0.68, "r²SCAN+rVV10": 0.63, "optB88-vdW": 0.72, "RPBE": 0.77}, {"member": "Ir(100)", "rev-vdW-DF2": 0.07, "r²SCAN+rVV10": 0.0, "optB88-vdW": 0.09, "RPBE": 0.06}, {"member": "Ir(111)", "rev-vdW-DF2": 0.73, "r²SCAN+rVV10": 0.66, "optB88-vdW": 0.75, "RPBE": 0.74}, {"member": "Ir(211)", "rev-vdW-DF2": 0.34, "r²SCAN+rVV10": 0.24, "optB88-vdW": 0.36, "RPBE": 0.39}, {"member": "Mo(110)", "rev-vdW-DF2": 1.11, "r²SCAN+rVV10": 1.14, "optB88-vdW": 1.16, "RPBE": 1.26}, {"member": "Mo(111)", "rev-vdW-DF2": 0.65, "r²SCAN+rVV10": 0.6, "optB88-vdW": 0.63, "RPBE": 0.4}, {"member": "Mo(321)", "rev-vdW-DF2": 0.6, "r²SCAN+rVV10": 0.6, "optB88-vdW": 0.59, "RPBE": 0.46}, {"member": "Ni(111)", "rev-vdW-DF2": 0.65, "r²SCAN+rVV10": 0.46, "optB88-vdW": 0.67, "RPBE": 0.76}, {"member": "Pt(111)", "rev-vdW-DF2": 0.48, "r²SCAN+rVV10": 0.44, "optB88-vdW": 0.51, "RPBE": 0.51}, {"member": "Rh(100)", "rev-vdW-DF2": -0.23, "r²SCAN+rVV10": -0.28, "optB88-vdW": -0.2, "RPBE": -0.28}, {"member": "Rh(111)", "rev-vdW-DF2": 0.57, "r²SCAN+rVV10": 0.45, "optB88-vdW": 0.61, "RPBE": 0.67}, {"member": "Rh(211)", "rev-vdW-DF2": -0.27, "r²SCAN+rVV10": -0.38, "optB88-vdW": -0.23, "RPBE": -0.25}, {"member": "Ru(0001)", "rev-vdW-DF2": 0.78, "r²SCAN+rVV10": 0.77, "optB88-vdW": 0.81, "RPBE": 0.79}, {"member": "Ru(10-11)", "rev-vdW-DF2": 0.47, "r²SCAN+rVV10": 0.38, "optB88-vdW": 0.52, "RPBE": 0.57}, {"member": "Ru(10-15)", "rev-vdW-DF2": 0.38, "r²SCAN+rVV10": 0.36, "optB88-vdW": 0.4, "RPBE": 0.34}, {"member": "W(110)", "rev-vdW-DF2": 1.39, "r²SCAN+rVV10": 1.42, "optB88-vdW": 1.44, "RPBE": 1.55}], "agreement": {"margin": 0.05, "all methods but RPBE": {"on_each_member's_sign": {"agree": 16, "disagree": 0, "too_close_to_tell": 1}, "on_each_pair's_order": {"agree": 115, "disagree": 2, "too_close_to_tell": 19}}, "all methods": {"on_each_member's_sign": {"agree": 16, "disagree": 0, "too_close_to_tell": 1}, "on_each_pair's_order": {"agree": 107, "disagree": 11, "too_close_to_tell": 18}}, "r²SCAN+rVV10 against rev-vdW-DF2": {"on_each_member's_sign": {"agree": 16, "disagree": 0, "too_close_to_tell": 1}, "on_each_pair's_order": {"agree": 117, "disagree": 1, "too_close_to_tell": 18}, "mean_difference": -0.0576, "mean_absolute_difference_as_percent_of_the_mean_size": 11.0, "mean_absolute_difference_in_changes_between_members_as_percent_of_their_mean_size": 14.0}, "optB88-vdW against rev-vdW-DF2": {"on_each_member's_sign": {"agree": 17, "disagree": 0}, "on_each_pair's_order": {"agree": 120, "disagree": 0, "too_close_to_tell": 16}, "mean_difference": 0.0271, "mean_absolute_difference_as_percent_of_the_mean_size": 5.2, "mean_absolute_difference_in_changes_between_members_as_percent_of_their_mean_size": 4.6}, "RPBE against rev-vdW-DF2": {"on_each_member's_sign": {"agree": 17, "disagree": 0}, "on_each_pair's_order": {"agree": 113, "disagree": 5, "too_close_to_tell": 18}, "mean_difference": 0.0253, "mean_absolute_difference_as_percent_of_the_mean_size": 14.1, "mean_absolute_difference_in_changes_between_members_as_percent_of_their_mean_size": 25.3}}}, {"quantity": "the barrier, as the rise from the reactants to the highest of them, the top and the products, in eV", "methods_and_checks": ["Plane-wave PAW DFT. rev-vdW-DF2 made the structures and vibrations, from starts that learned potentials proposed, and r²SCAN+rVV10, optB88-vdW and RPBE are single points on those structures. optB88-vdW is close kin to rev-vdW-DF2, so their agreement shows little, and RPBE has no dispersion, so it binds large fragments too weakly. A star marks what is adsorbed. Each fragment is alone in its cell on a clean face, where a film that grows is crowded and rough. Energies are electronic, with no zero-point energy unless they say so. Against 15 barriers of small molecules on Ru, Rh, Ir and NiAl, derived from measurements (three are those of functionals that match molecular beams, one of them RPBE), the mean absolute error was 0.41 eV (46% of the mean size) in rev-vdW-DF2, 0.50 (55%) in r²SCAN+rVV10, 0.35 (39%) in optB88-vdW and 0.16 (18%) in RPBE. On average rev-vdW-DF2 put the 7 from the gas 0.56 eV (77%) too low, the 5 splittings on the surface 0.29 eV (31%) too low and the 3 recombinations 0.28 eV (22%) too high. In rev-vdW-DF2, 29 differences between them of over 0.2 eV (0.87 on average) were 58% off, and 86% had the right sign. So rev-vdW-DF2 missed our pass mark (0.2 eV and 25%, with differences under 50% off and 85% right in sign). RPBE met it. Trends between faces are barely tested. No measured case had a halogen, a precursor or a large ligand, or was on Mo or a silicide."], "members": [{"member": "Co(0001)", "rev-vdW-DF2": 1.62, "r²SCAN+rVV10": 1.61, "optB88-vdW": 1.7, "RPBE": 1.72}, {"member": "Cu(111)", "rev-vdW-DF2": 1.7, "r²SCAN+rVV10": 1.81, "optB88-vdW": 1.75, "RPBE": 1.73}, {"member": "Ir(100)", "rev-vdW-DF2": 1.48, "r²SCAN+rVV10": 1.55, "optB88-vdW": 1.44, "RPBE": 1.51}, {"member": "Ir(111)", "rev-vdW-DF2": 1.93, "r²SCAN+rVV10": 2.02, "optB88-vdW": 1.97, "RPBE": 1.95}, {"member": "Ir(211)", "rev-vdW-DF2": 1.35, "r²SCAN+rVV10": 1.31, "optB88-vdW": 1.42, "RPBE": 1.54}, {"member": "Mo(110)", "rev-vdW-DF2": 2.04, "r²SCAN+rVV10": 2.14, "optB88-vdW": 2.1, "RPBE": 2.1}, {"member": "Mo(111)", "rev-vdW-DF2": 0.87, "r²SCAN+rVV10": 0.89, "optB88-vdW": 0.9, "RPBE": 0.71}, {"member": "Mo(321)", "rev-vdW-DF2": 1.28, "r²SCAN+rVV10": 1.31, "optB88-vdW": 1.3, "RPBE": 1.21}, {"member": "Ni(111)", "rev-vdW-DF2": 1.81, "r²SCAN+rVV10": 1.79, "optB88-vdW": 1.86, "RPBE": 1.88}, {"member": "Pt(111)", "rev-vdW-DF2": 1.98, "r²SCAN+rVV10": 2.14, "optB88-vdW": 2.03, "RPBE": 1.99}, {"member": "Rh(100)", "rev-vdW-DF2": 1.77, "r²SCAN+rVV10": 1.89, "optB88-vdW": 1.72, "RPBE": 1.7}, {"member": "Rh(111)", "rev-vdW-DF2": 1.85, "r²SCAN+rVV10": 1.93, "optB88-vdW": 1.91, "RPBE": 1.89}, {"member": "Rh(211)", "rev-vdW-DF2": 1.02, "r²SCAN+rVV10": 1.02, "optB88-vdW": 1.03, "RPBE": 1.1}, {"member": "Ru(0001)", "rev-vdW-DF2": 1.91, "r²SCAN+rVV10": 2.02, "optB88-vdW": 1.98, "RPBE": 1.91}, {"member": "Ru(10-11)", "rev-vdW-DF2": 1.87, "r²SCAN+rVV10": 1.95, "optB88-vdW": 1.93, "RPBE": 1.91}, {"member": "Ru(10-15)", "rev-vdW-DF2": 1.18, "r²SCAN+rVV10": 1.22, "optB88-vdW": 1.19, "RPBE": 1.25}, {"member": "W(110)", "rev-vdW-DF2": 2.27, "r²SCAN+rVV10": 2.4, "optB88-vdW": 2.33, "RPBE": 2.35}], "agreement": {"margin": 0.05, "all methods but RPBE": {"on_each_member's_sign": {"agree": 17, "disagree": 0}, "on_each_pair's_order": {"agree": 120, "disagree": 1, "too_close_to_tell": 15}}, "all methods": {"on_each_member's_sign": {"agree": 17, "disagree": 0}, "on_each_pair's_order": {"agree": 116, "disagree": 1, "too_close_to_tell": 19}}, "r²SCAN+rVV10 against rev-vdW-DF2": {"on_each_member's_sign": {"agree": 17, "disagree": 0}, "on_each_pair's_order": {"agree": 126, "disagree": 0, "too_close_to_tell": 10}, "mean_difference": 0.0629, "mean_absolute_difference_as_percent_of_the_mean_size": 4.3, "mean_absolute_difference_in_changes_between_members_as_percent_of_their_mean_size": 15.3}, "optB88-vdW against rev-vdW-DF2": {"on_each_member's_sign": {"agree": 17, "disagree": 0}, "on_each_pair's_order": {"agree": 124, "disagree": 0, "too_close_to_tell": 12}, "mean_difference": 0.0371, "mean_absolute_difference_as_percent_of_the_mean_size": 2.9, "mean_absolute_difference_in_changes_between_members_as_percent_of_their_mean_size": 8.9}, "RPBE against rev-vdW-DF2": {"on_each_member's_sign": {"agree": 17, "disagree": 0}, "on_each_pair's_order": {"agree": 121, "disagree": 0, "too_close_to_tell": 15}, "mean_difference": 0.0306, "mean_absolute_difference_as_percent_of_the_mean_size": 4.0, "mean_absolute_difference_in_changes_between_members_as_percent_of_their_mean_size": 18.9}}}]}